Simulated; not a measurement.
{"formula": "CsNa2AuO2", "space_group": "Pnnm", "property": "refractive index and optical absorption", "method": {"name": "r²SCAN by independent particles, moved to HSE06's gap, without excitons, local fields, phonons or spin–orbit coupling", "program": "dft", "known_error": "In our tests on 54 crystals with direct gaps over 1.2 eV, it missed the refractive index measured below the gap by 3% on average, while Abbe numbers were about a quarter too high, and absorption near the edge was often only half the measured."}, "notes": ["If p, d or f levels of Au form a band edge, spin–orbit coupling mixes them, which can brighten a weak or forbidden transition, though not one that parity forbids, and can shrink the spread between polarisations.", "The onsets share the error of HSE06's gap. In our tests on 150 semiconductors to which it gave 1 to 4 eV, HSE06 missed the measured gap by 0.3 eV on average, and was up to about 1 eV too narrow in ionic ones.", "Coordinates of k are in the reciprocal axes of the conventional cell.", "The remaining notes are on the crystal's structure and ground state.", "In our tests on compounds of Rh, Ir, Pd, Pt or Au with oxygen or a halogen, the gap in r²SCAN was typically 30 to 50% narrower than HSE06's, which may itself be too wide.", "With spin–orbit coupling a gap in r²SCAN is usually too narrow, so it needn't be nearer the real one than the gap without."], "caution": "Some of these results are doubtful; see the notes after them.", "structure": {"cell": {"a": 5.838, "b": 9.883, "c": 4.143}, "sites": [["Cs", "2a", 0, 0, 0], ["Na", "4g", 0.4665, 0.2217, 0], ["Au", "2c", 0, 0.5, 0], ["O", "4g", 0.1937, 0.6686, 0]], "relaxed_in": "r²SCAN", "starting_structure": "a calculated one, made by putting other elements into a structure from the Materials Project or the Crystallography Open Database and relaxing it with the learned potential PET-OMat"}, "values": {"refractive_index_at_long_wavelengths": 1.91, "electronic_permittivity": 3.64, "refractive_index_at_589_nm": 1.97, "refractive_index_at_589_nm_by_polarisation": {"along a": 1.98, "along b": 2.03, "along c": 1.91}, "birefringence_at_long_wavelengths": 0.103, "birefringence_at_589_nm": 0.122, "abbe_number": 18, "onset_of_direct_absorption_at_1_per_μm_eV": 3.45, "onset_above_band_gap_eV": 0.26, "onset_of_direct_absorption_at_10_per_μm_eV": 3.96, "direct_absorption_at_589_nm_per_μm": 0, "efficiency_of_an_ideal_solar_cell_0.5_μm_thick_by_direct_absorption_percent": 1.5}, "ground_state": {"method": "r²SCAN", "program": "dft", "energy_above_hull_meV_per_atom": 0, "magnetic_order": "none"}, "notes_on_the_results": {"notes": ["Every transition is moved up by 0.86 eV, which makes the least direct gap 3.20 eV, as in HSE06. That is also its band gap, to within 0.02 eV.", "The transition across r²SCAN's least direct gap, at the zone-boundary point k = (0, 0.5, 0.5), is weak: its Kane energy 2|p|²/m is 0.03 eV, as a mean over polarisations (0.05 along a, 0.03 along b and 0.01 along c). Several states lie at each end, and the Kane energy is summed over those at one end. The first transition at that point whose mean Kane energy is 1 eV or more lies 1.74 eV higher.", "Some polarisation reaches 1 per μm at 3.43 eV, and at 3.72 eV all of them do, a spread of 0.29 eV. By axis, it is first reached at 3.45 eV along a, 3.43 eV along b and 3.72 eV along c.", "Up to 10 eV, the mean ε₂, smoothed by 0.1 eV, has peaks of 1.2 at 4.2 eV, 5.0 at 5.8 eV, 4.4 at 6.8 eV and 4.3 at 7.4 eV.", "Sunlight (AM1.5G) offers 1.1 mA/cm² above the band gap of 3.19 eV, of which a film 500 nm thick on a mirror, with no reflection at its front, absorbs 0.6. With only the radiative loss of a perfect absorber with that gap, a film's efficiency would be 1.5%.", "Spin–orbit coupling, which is left out, narrows the least direct gap by 0.20 eV, and may move the onsets by as much."]}, "run_times": {"this_property": ["HSE06 single point with band energies (12 atoms, 48 k-points, bands at 4 k-points): 16 s on 16 vCPUs (AMD EPYC).", "r²SCAN single point with independent-particle optics (12 atoms, 105 k-points, 105 bands, k·p interpolation between the k-points): 44 s on 4 vCPUs (AMD EPYC).", "r²SCAN single point with independent-particle optics (12 atoms, 105 k-points, 1 k-point for the optics, 20 empty bands): 19 s on 4 vCPUs (Intel Xeon).", "Together these used 8.5 vCPU-minutes."]}}